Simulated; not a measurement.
{"defect": "a dangling bond on Si, backed by two Si and one O", "passivant": "S", "place": "0.5 Å into the Si from interface 1, the upper (001) face of Si under HfO₂", "stack": "HfO₂ on Si(001)", "series": ["one dangling bond's passivants (at H113, a dangling bond on Si, backed by two Si and one O) in a stack of HfO₂ on Si(001), by the passivant", "S on the dangling bonds in a stack of HfO₂ on Si(001)"], "model": "The clean cell has 237 atoms and is 10.9 × 10.9 Å in the plane. It repeats 17 Å of Si and 14 Å of amorphous HfO₂, with no vacuum. The cell is a periodic stack of 17 Å of Si(001), at its own r²SCAN lattice in the plane, and 14 Å of amorphous HfO₂, of about 10.0 g/cm³. The channel's two faces have 24 Si–O and 4 Si–H bonds, and 2 Si–Si between their own atoms. The film has just enough oxygen to close every shell. The learned potentials NEP89 and PET-MAD melted the film and cooled it over about 160 ps, with restraints that kept the faces' chosen bonds, the layers and a small dipole, and kept it from crystallising. It was chosen from several such quenches for a clean gap and a weak field in the channel, in r²SCAN. r²SCAN made and undid 24 defects in it, to let it settle, and relaxed its atoms and its period. A real interface has many local structures, and this is only one model.", "method": "Plane-wave PAW DFT in our DFT code, with waves that fade out about a cutoff of 510 eV and end at 561, the one k-point (¼, ¼, ¼) and 0.01 eV of Gaussian smearing. The meta-GGA r²SCAN and the screened hybrid HSE06 each relaxed all the atoms, at a fixed lattice. The learned potential PET-MAD, which knows no charge, relaxed 10 starts of the bare defect and 44 with the passivant, and proposed their forms. Rough neutral single points, and then the relaxed states' orbitals, suggested which charges could be stable with the Fermi level between about -1.6 and 2.7 eV on HSE06's scale below. No charge past ±4 was tried, nor past ±2 in a cell that differs from the clean one only by an O atom or an added H. r²SCAN relaxed the likeliest forms, and any that were built by rule, with the charge +1, 0 or −1 when bare and +3, +2, +1, 0 or −1 with the passivant. In each charge that the passivated one held, it also relaxed any new form among the lowest two that another learned potential found from those forms and 32 or more distortions. For the passivated defect that search had two rounds, whose starts and forms are counted together, repeats included. The second had more and other distortions, and handed up to twice as many forms to r²SCAN. HSE06 relaxed the lowest of them, and further starts. Each charge's lowest state was then solved again with a free spin and a search for lower electronic states. A charge counts only if it stays at the defect, and its periodic images are removed by this study's own solution of Komsa and Pasquarello's model for layered dielectrics. The single points are only of the charges that HSE06 holds. So small a cell can't show a shallow level. A layer's band edges are calculated apart, in the same functional on a k-mesh, and lined up by the potential at its inner atoms. They are the bulk material's, and lack a thin layer's confinement, though a monolayer's are those of the lone sheet. A crystal's have r²SCAN's shift from spin–orbit coupling, which nothing else has, and a glass's lie in the tails of its bands. No energy has vibrations or temperature.", "known_errors": "Against 10 measured activation energies of H₂'s reaction with dangling bonds and of the H's loss, with zero-point terms, HSE06 was 0.35 eV off on average (16% of their size). That missed our marks, but beat predicting no change between like cases. The others' mean misses were: HISS 0.36 eV (17%), r²SCAN 0.39 eV (18%). At the Si and Ge of a channel, its barriers counted from H₂ in the gas were on average 0.33 eV too low (21%), and its energies to free an H atom 0.48 eV too high (18%). Some of the measured barriers count from H₂ dissolved in the oxide, which could move that first error by 0.1 eV (6%) either way. Those are all in Si, SiGe, SiC or SiO₂, and no other material's, passivant's or step's energy was checked. r²SCAN's anharmonic X–H stretches were on average 2.6% from 12 measured ones, some of them on free surfaces. That failed our check, as it did no better between like cases than predicting no change. Against 10 measured levels of dangling bonds at Si and SiC under SiO₂, HSE06 was 0.58 eV off on average (28% of the gap). That failed our check, as it did no better between like cases than predicting no change. On Si its +1/0 levels were on average 0.31 eV too low (28%), and its 0/−1 levels 0.13 eV too high (12%). On SiC those of a C adatom over a second-layer C, which may not be the measured centre, were 2.01 eV too high (62%). Against 46 measured levels of main-group defects in bulk crystals, placed in the middle of such stacks' channels, HSE06 gave a value for 43, and was 0.13 eV off on average (7% of the gap). That missed our marks, but beat predicting no change between like cases. Against 24 measured levels of transition metals placed likewise, HSE06 was 0.18 eV off on average (13% of the gap). That passed our check. Against 9 measured levels in insulators, which are less surely assigned, HSE06 gave a value for 7, and was 0.54 eV off on average (8% of the insulator's calculated gap), mostly too low. That missed our marks, but beat predicting no change between like cases. Against 36 measured valence offsets at insulators, HSE06 was 0.73 eV off on average (36% of their size), mostly too low. That missed our marks, but beat predicting no change between like cases. HSE06's isotropic hyperfine couplings were a median of 22% from 9 measured ones. That missed our marks, but beat predicting no change between like cases. This stack's HSE06 barrier for holes from Si into amorphous HfO₂, as a mean over its interfaces, is 0.20 eV (8%) under the median of 6 laboratories' measurements, which span 0.6 eV. This stack's HSE06 barrier for electrons from the valence edge of Si into amorphous HfO₂, as a mean over its interfaces, is 0.07 eV (2%) under one laboratory's measurement. A 4×4 k-mesh moved r²SCAN's formation energies of seven defects by up to 0.03 eV (about 1%) in a stack on Si that is 12 Å wide, and a Si vacancy's by 0.18 eV (about 5%) in one of 11 Å. The search for forms had one round unless the method says two, and it can miss a lower one, above all in a glass. After one round, a harder search put some charge over 0.1 eV lower in r²SCAN in 18 of 70 random defects, by 0.55 eV on average (19% of those formation energies) and up to 1.3. After two, a third round did so in 8 of 50 others, by 0.47 eV on average (23% of those formation energies) and up to 1.0. A state with fewer than two unpaired electrons had our DFT code's light search for lower electronic states, and its standard one lowered none of 180 such states. In 139 defects, VASP's r²SCAN levels on the same structures differed by 0.02 eV on average (0.8% of the first layer's HSE06 gap). In 73 cases drawn at random, a wider search from another seed found a passivated form over 0.1 eV lower in r²SCAN for 21, by up to 3.44 eV (74% of its binding energy). In 69 cases, VASP's r²SCAN binding energy on the same structures differed by 0.03 eV on average (0.5%).", "notes": ["The stack was built round an H atom at this site, so a larger passivant may have less room than one that was there as the insulator grew.", "In each charge the search preferred forms in which the passivant stays as a cap on that atom. One with other bonds can be lower.", "In HSE06 the passivant isn't only a cap, as it also bonds to other atoms: in charge +1, Si93; in charge 0, Si93 and Hf146; in charge −1, Hf146 and Hf163. Such a charge's energies aren't those of one bond.", "Where a charge has rebonded, that goes into its binding and reaction energies too.", "With the passivant: In HSE06's charge +1 every held start rebonded, so that the defect left the site at which it was made, or spread into the glass. A level to a charge that stayed includes that rearrangement, which needn't be undone when the carrier returns."], "conventions": "Edges, levels and orbitals count from each functional's own valence edge of Si, where that layer comes nearest to the bare defect. A built-in field makes that edge vary with depth, which moves any energy that changes the charge. A binding energy is what it takes to remove the passivant, and a reaction energy is negative where passivation gives energy off. A solid element has its r²SCAN structure, a dense k-mesh, and no spin unless it's Cr, Mn, Fe, Co or Ni. An energy at an edge or at mid-gap has the Fermi level there in Si, and each defect in its lowest held charge. Atoms keep their numbers in the clean stack, added ones follow those, and z runs across the layers. Each near atom is at its periodic image nearest the defect, so a bond may cross the cell's edge. An IAO charge is an atom's charge in our DFT code's intrinsic atomic orbitals.", "band_edges_eV": {"HSE06": {"Si": {"valence": 0.0, "conduction": 1.13}, "amorphous HfO₂": {"valence": -2.18, "conduction": 3.38}}, "HISS": {"Si": {"valence": 0.0, "conduction": 1.41}, "amorphous HfO₂": {"valence": -2.5, "conduction": 3.86}}, "TASK": {"Si": {"valence": 0.0, "conduction": 1.0}, "amorphous HfO₂": {"valence": -1.91, "conduction": 3.41}}, "r²SCAN": {"Si": {"valence": 0.0, "conduction": 0.76}, "amorphous HfO₂": {"valence": -1.67, "conduction": 2.78}}, "G₀W₀ from HSE06, in the bulk crystal, on HSE06's scale, with no like correction to the defect's levels": {"known_error": "G₀W₀'s edges aren't shown to be better than the hybrids'. It has no vertex terms or vibrations, its gap of Si is 1.41 eV, or 26% over the 1.12 measured at room temperature, and a start from r²SCAN made seven crystals' gaps 6 to 15% narrower.", "Si": {"valence": -0.55, "conduction": 0.86}}}, "binding_energy_eV": {"against a free S atom": {"with both in charge +1": {"HSE06": 3.94, "HISS": 3.89, "r²SCAN": 4.21}, "with both in charge 0": {"HSE06": 3.82, "HISS": 3.73, "r²SCAN": 4.11}, "with both in charge −1": {"HSE06": 4.68, "HISS": 4.78, "r²SCAN": 4.91}, "at the valence edge": {"HSE06": 3.94, "HISS": 3.89, "r²SCAN": 4.2}, "at mid-gap": {"HSE06": 4.22, "HISS": 4.12, "r²SCAN": 4.51}, "at the conduction edge": {"HSE06": 4.68, "HISS": 4.78, "r²SCAN": 4.89}}}, "reaction_energy_at_mid-gap_eV": {"exchanging atoms with orthorhombic S₈": {"HSE06": -1.37, "HISS": -1.43, "r²SCAN": -1.56}, "from H₂S, giving off H₂": {"HSE06": -0.95, "HISS": -0.93, "r²SCAN": -1.28}}, "effect on the gap of Si": {"bare, it has a deep level in the gap; with the passivant, it has a deep level in the gap, with a charge that has rebonded": ["HSE06", "HISS", "TASK"], "bare, it is neutral across the gap; with the passivant, it has a deep level in the gap, with a charge that has rebonded": ["r²SCAN"]}, "lowest_held_charges_as_the_Fermi_level_rises_through_that_gap": {"bare": {"HSE06": ["+1", "0", "−1"], "HISS": ["+1", "0", "−1"], "TASK": ["0", "−1"], "r²SCAN": ["0"]}, "passivated": {"HSE06": ["+1", "−1"], "HISS": ["+1", "−1"], "TASK": ["+1", "−1"], "r²SCAN": ["+1", "−1"]}}, "charge_transition_levels_eV": {"bare": {"+1/0": {"HSE06": 0.29, "HISS": 0.42, "TASK": -0.03, "r²SCAN": 0.0}, "0/−1": {"HSE06": 1.03, "HISS": 1.36, "TASK": 0.91, "r²SCAN": 0.78}}, "passivated": {"+1/0, which are never the lowest together in HSE06": {"HSE06": 0.42, "HISS": 0.59, "TASK": 0.17, "r²SCAN": 0.09}, "+1/−1": {"HSE06": 0.29, "HISS": 0.45, "TASK": 0.05, "r²SCAN": 0.04}, "0/−1, which are never the lowest together in HSE06": {"HSE06": 0.16, "HISS": 0.31, "TASK": -0.08, "r²SCAN": -0.02}}}, "agreement_of_the_functionals": {"spread_of_the_binding_energy_at_mid-gap": "0.39 eV, or 9% of HSE06's binding energy", "all_give_the_reaction_with_the_elements_one_sign": true}, "bare_at_mid-gap_in_HSE06": [{"charge": "0", "net_spin_moment_mu_B": 1, "atoms": [{"atom": "Si102", "bonds_angstrom": {"O107": 1.667, "Si94": 2.357, "Si93": 2.361}, "bond_angles_degrees": [107.6, 109.0, 112.9], "iao_charge": 0.51, "iao_charge_in_the_clean_stack": 0.67}], "largest_move_of_a_host_atom_angstrom": {"within 5 Å": 0.02, "beyond": 0.01}, "hirshfeld_spins": {"Si102": 0.56}, "hyperfine_couplings_MHz": [{"atom": "Si102", "isotope": "Si-29", "isotropic": -468.7, "principal_values": [-597.8, -406.0, -402.2]}, {"atom": "Si93", "isotope": "Si-29", "isotropic": -34.2, "principal_values": [-49.1, -27.6, -26.0]}, {"atom": "O107", "isotope": "O-17", "isotropic": -32.9, "principal_values": [-46.6, -26.4, -25.7]}, {"atom": "Si94", "isotope": "Si-29", "isotropic": -24.9, "principal_values": [-36.7, -20.0, -18.1]}], "localised_orbitals": [{"eV": -0.14, "spin": "up", "filling": 1.0, "share_on_the_near_atoms": 0.47, "largest_shares": {"Si102": 0.21, "Si93": 0.06, "Si85": 0.04, "Si74": 0.04}}, {"eV": 1.49, "spin": "down", "filling": 0.0, "share_on_the_near_atoms": 0.46, "largest_shares": {"Si102": 0.21, "Si94": 0.04, "Si93": 0.04, "Si85": 0.03}}], "included_correction_for_periodic_images_eV": 0.0}], "passivated_in_HSE06": [{"charge": "+1", "net_spin_moment_mu_B": 0, "atoms": [{"atom": "S238", "bonds_angstrom": {"Si102": 2.04, "Si93": 2.251}, "bond_angles_degrees": [79.2], "iao_charge": -0.28}, {"atom": "Si102", "bonds_angstrom": {"O107": 1.603, "S238": 2.04, "Si94": 2.308}, "bond_angles_degrees": [117.3, 118.9, 121.3], "iao_charge": 0.94, "iao_charge_in_the_clean_stack": 0.67}, {"atom": "Si93", "bonds_angstrom": {"S238": 2.251, "Si88": 2.36, "Si103": 2.399, "Si85": 2.505}, "bond_angles_degrees": [89.5, 104.6, 105.8, 106.9, 124.3, 127.2], "iao_charge": 0.08, "iao_charge_in_the_clean_stack": -0.15}], "new_bonds_angstrom": {"Si93–S238": 2.25, "Si102–S238": 2.04}, "broken_bonds_angstrom": {"Si93–Si102": 2.74}, "largest_move_of_a_host_atom_angstrom": {"within 5 Å": 0.35, "beyond": 0.12}, "localised_orbitals": [{"eV": 0.84, "spin": "both", "filling": 0.0, "share_on_the_near_atoms": 0.63, "largest_shares": {"Si102": 0.23, "Si85": 0.08, "S238": 0.07, "Si74": 0.07}}], "included_correction_for_periodic_images_eV": 0.01}, {"charge": "0", "net_spin_moment_mu_B": 1, "atoms": [{"atom": "S238", "bonds_angstrom": {"Si102": 2.062, "Si93": 2.564, "Hf146": 3.158}, "bond_angles_degrees": [61.8, 139.0, 158.2], "iao_charge": -0.39}, {"atom": "Si102", "bonds_angstrom": {"O107": 1.64, "S238": 2.062, "Si94": 2.335, "Si93": 2.413}, "bond_angles_degrees": [69.4, 110.7, 113.0, 116.6, 117.7, 121.9], "iao_charge": 0.79, "iao_charge_in_the_clean_stack": 0.67}], "new_bonds_angstrom": {"Si93–S238": 2.56, "Si102–S238": 2.06, "Hf146–S238": 3.16}, "largest_move_of_a_host_atom_angstrom": {"within 5 Å": 0.17, "beyond": 0.06}, "hirshfeld_spins": {"S238": 0.28, "Si93": 0.14, "Si102": 0.14, "Si85": 0.13}, "hyperfine_couplings_MHz": [{"atom": "Si85", "isotope": "Si-29", "isotropic": -124.7, "principal_values": [-160.5, -108.7, -104.9]}, {"atom": "Si93", "isotope": "Si-29", "isotropic": -66.3, "principal_values": [-95.8, -55.6, -47.7]}, {"atom": "Si102", "isotope": "Si-29", "isotropic": -49.0, "principal_values": [-90.7, -29.0, -27.2]}, {"atom": "S238", "isotope": "S-33", "isotropic": 21.9, "principal_values": [-9.8, -9.5, 84.9]}], "localised_orbitals": [{"eV": 0.78, "spin": "down", "filling": 0.0, "share_on_the_near_atoms": 0.74, "largest_shares": {"S238": 0.23, "Si93": 0.13, "Si102": 0.12, "Si85": 0.12}}], "included_correction_for_periodic_images_eV": -0.01}, {"charge": "−1", "net_spin_moment_mu_B": 0, "atoms": [{"atom": "S238", "bonds_angstrom": {"Si102": 2.086, "Hf146": 2.79, "Hf163": 2.98}, "bond_angles_degrees": [69.0, 122.1, 146.3], "iao_charge": -0.57}, {"atom": "Si102", "bonds_angstrom": {"O107": 1.678, "S238": 2.086, "Si93": 2.317, "Si94": 2.369}, "bond_angles_degrees": [86.6, 105.8, 108.7, 115.4, 115.8, 123.1], "iao_charge": 0.75, "iao_charge_in_the_clean_stack": 0.67}], "new_bonds_angstrom": {"Si102–S238": 2.09, "Hf146–S238": 2.79, "Hf163–S238": 2.98}, "largest_move_of_a_host_atom_angstrom": {"within 5 Å": 0.28, "beyond": 0.1}, "included_correction_for_periodic_images_eV": 0.04, "near_atoms_angstrom": {"Si102": [-0.28, -0.64, -0.41], "S238": [0.43, 0.92, 0.77], "O107": [-1.24, -1.88, 0.19], "Si93": [-1.39, 0.97, -1.65], "Si94": [1.33, -1.69, -1.8], "O177": [-1.88, -0.12, 2.96], "Si103": [-2.78, 2.15, -0.09], "O139": [0.23, -2.19, 2.77], "O114": [-2.25, 2.75, 1.34], "Si101": [-2.32, -3.02, -0.38], "Hf163": [-0.99, 1.81, 3.24], "O227": [2.72, -0.29, 2.71], "O199": [0.7, 0.73, 3.74], "Hf146": [2.25, 1.71, 2.73], "Si85": [-2.7, -0.33, -3.1], "Si97": [2.42, -3.33, -0.59], "O195": [0.77, 3.08, 2.76], "O110": [3.19, 2.49, 1.15], "Si86": [0.08, -2.97, -3.32]}}], "charges_tried_and_not_held_with_the_passivant": {"r²SCAN": {"+3": "a hole lay in the stack's own filled states, wholly or in part", "+2": "a hole lay in the stack's own filled states, wholly or in part"}}, "run_times": ["r²SCAN relaxation in our DFT code, 8 runs (236 to 237 atoms): 110 to 306 s each on 16 vCPUs (AMD EPYC).", "search of the defect's forms with the learned potential PET-MAD, 3 runs (236 to 237 atoms): 177 to 499 s each on 16 vCPUs (AMD EPYC).", "r²SCAN single point with a search for lower states in our DFT code, 4 runs (236 to 237 atoms): 206 to 515 s each on 16 vCPUs (AMD EPYC).", "r²SCAN rough single points on the proposed forms in our DFT code, 3 runs (236 to 237 atoms): 57 to 367 s each on 16 vCPUs (AMD EPYC, Intel Xeon).", "HSE06 relaxation in our DFT code (237 atoms): 712 s on 16 vCPUs (AMD EPYC).", "HSE06 single point with a search for lower states in our DFT code, 4 runs (236 to 237 atoms): 973 to 1,261 s each on 32 vCPUs (AMD EPYC).", "HSE06 relaxation in our DFT code, 3 runs (236 atoms): 26 to 41 s each on one H200.", "HISS single point with a search for lower states in our DFT code, 5 runs (236 to 237 atoms): 72 to 81 s each on one H100.", "HISS single point with a search for lower states in our DFT code (237 atoms): 1,365 s on 32 vCPUs (AMD EPYC).", "HISS single point with a search for lower states in our DFT code (236 atoms): 82 s on one H200.", "TASK single point with a search for lower states in our DFT code, 4 runs (236 to 237 atoms): 240 to 639 s each on 16 vCPUs (AMD EPYC).", "r²SCAN relaxation in our DFT code, 14 runs (237 atoms): 14 to 40 s each on one H100.", "relaxations with a learned potential, and not DFT, 6 runs (237 atoms): 4 to 13 s each on one shared H100.", "r²SCAN single point with a search for lower states in our DFT code, 3 runs (237 atoms): 17 s each on one H100.", "HSE06 relaxation in our DFT code, 3 runs (237 atoms): 22 to 51 s each on one H100.", "HSE06 single point with a search for lower states in our DFT code, 3 runs (237 atoms): 58 to 77 s each on one H100.", "TASK single point with a search for lower states in our DFT code, 3 runs (237 atoms): 17 to 20 s each on one H100."]}